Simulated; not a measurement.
{"formula": "Tl2BaI4", "space_group": "Cmmm", "property": "spin–orbit splittings at the band edges", "method": {"name": "r²SCAN with spin–orbit coupling", "program": "dft", "known_error": "In our tests on 11 semiconductors with no atom heavier than tellurium, r²SCAN's split-off energies were typically 5% under the measured ones (in Carrier and Wei, arXiv:cond-mat/0403409), while its gaps are usually too narrow, and its spin splittings have had only one test against measurement (Sakano et al., arXiv:1205.3005)."}, "notes": ["The bands, and so the gap, were made self-consistent with spin–orbit coupling, with no atom moved.", "The crystal has an inversion, which with time reversal keeps every level twofold, so no band's spins are split.", "Coordinates of k are in the reciprocal axes of the conventional cell.", "The remaining notes are on the crystal's structure and ground state.", "Without spin–orbit coupling, the gap in r²SCAN+rVV10 of a halide of Tl or Pb is typically about 10% too narrow.", "With spin–orbit coupling a gap in r²SCAN+rVV10 is usually too narrow, so it needn't be nearer the real one than the gap without."], "structure": {"cell": {"a": 9.439, "b": 13.87, "c": 5.076}, "sites": [["Tl", "4e", 0.25, 0.25, 0], ["Ba", "2c", 0.5, 0, 0.5], ["I", "4g", 0.2521, 0, 0], ["I", "4j", 0, 0.2518, 0.5]], "relaxed_in": "r²SCAN+rVV10", "starting_structure": "a calculated one, made by putting other elements into a structure from the Materials Project or the Crystallography Open Database and relaxing it with the learned potential PET-OMat"}, "values": {"r²SCAN_gap_without_the_coupling_eV": 2.37, "r²SCAN_gap_with_the_coupling_eV": 1.92, "valence_top_at": "zone-boundary point k = (0, 1, 0.5)", "conduction_bottom_at": "Γ", "valence_spin_splitting_meV": 0, "valence_spin_splitting_coefficient_α_eV_Å": 0, "conduction_spin_splitting_meV": 0, "conduction_spin_splitting_coefficient_α_eV_Å": 0}, "ground_state": {"method": "r²SCAN+rVV10", "program": "dft", "energy_above_hull_meV_per_atom": 65, "magnetic_order": "none"}, "notes_on_the_results": {"notes": ["Without the coupling, the conduction edge at Γ has three levels within 1.04 eV. With it, the second pair of levels there lies 1.03 eV higher than the first, and the third 1.50 eV higher. The closest fit to one threefold level has a split-off energy of 972 meV. That doesn't count as a value, since levels so far apart may be unrelated, and fit by chance.", "Without the coupling, the valence edge isn't a threefold level that lies clear of the other bands, so it gets no split-off energy."]}, "run_times": {"this_property": ["r²SCAN single point, 2 runs (7 atoms): 10 s (32 k-points) and 23 s (120 k-points) on 4 vCPUs (Intel Xeon).", "r²SCAN single point with band energies, 2 runs (7 atoms, 32 k-points): 22 s (bands at 22 k-points) and 24 s (bands at 59 k-points) on 4 vCPUs (Intel Xeon).", "r²SCAN+SOC single point with band energies (7 atoms, 32 k-points, with a search for the band edges over many further k-points): 23 s on 16 vCPUs (Intel Xeon).", "Together these used 11 vCPU-minutes."]}}